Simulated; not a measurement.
{"formula": "CH2O2·HF", "space_group": "Pnma", "property": "refractive index and optical absorption", "method": {"name": "r²SCAN+rVV10 by independent particles, moved to HSE06's gap, without excitons, local fields, phonons or spin–orbit coupling", "program": "dft", "known_error": "In our tests on three crystals of molecules or rare-gas atoms the refractive index was 6 to 9% too high, partly because their relaxed cells are denser than the measured ones."}, "notes": ["Local fields, which are strong in a molecule or a molecular ion, would lower the index most along its bonds, and can halve the birefringence, though they hardly changed a carbonate's.", "The onsets rest on HSE06's gap, which is too narrow in such crystals, and leave out excitons, which lower a real edge and so take back much of that error, or reverse it. In our two tests, that gap lay 0.3 and 0.4 eV above the measured edge of absorption.", "Coordinates of k are in the reciprocal axes of the conventional cell.", "The remaining notes are on the crystal's structure and ground state.", "In a crystal of molecules, the gap in r²SCAN+rVV10 was typically 35 to 45% narrower than by G₀W₀ in our tests."], "structure": {"cell": {"a": 6.465, "b": 5.335, "c": 7.166}, "sites": [["C", "4c", 0.2446, 0.25, 0.1224], ["H", "4c", 0.0913, 0.25, 0.0586], ["H", "4c", 0.1194, 0.25, 0.365], ["H", "4c", 0.3868, 0.25, 0.8145], ["O", "4c", 0.2593, 0.25, 0.3022], ["O", "4c", 0.4038, 0.25, 0.0264], ["F", "4c", 0.3796, 0.25, 0.6791]], "relaxed_in": "r²SCAN+rVV10", "starting_structure": "a measured one from the Crystallography Open Database"}, "values": {"refractive_index_at_long_wavelengths": 1.47, "electronic_permittivity": 2.17, "refractive_index_at_589_nm": 1.48, "refractive_index_at_589_nm_by_polarisation": {"along a": 1.5, "along b": 1.36, "along c": 1.58}, "birefringence_at_long_wavelengths": 0.213, "birefringence_at_589_nm": 0.221, "abbe_number": 74, "onset_of_direct_absorption_at_1_per_μm_eV": 7.74, "onset_above_band_gap_eV": 0.21, "onset_of_direct_absorption_at_10_per_μm_eV": 8.19, "direct_absorption_at_589_nm_per_μm": 0, "efficiency_of_an_ideal_solar_cell_0.5_μm_thick_by_direct_absorption_percent": 0.0}, "ground_state": {"method": "r²SCAN+rVV10", "program": "dft", "energy_above_hull_meV_per_atom": 111, "magnetic_order": "none"}, "notes_on_the_results": {"notes": ["Every transition is moved up by 1.44 eV, which makes the least direct gap 7.65 eV, as in HSE06. The band gap in HSE06 is 7.53 eV, and without phonons nothing is absorbed between the two.", "The transition across r²SCAN+rVV10's least direct gap, at a point near k = (0.31, 0.13, 0.02), is forbidden or nearly so: its Kane energy 2|p|²/m is under 0.01 eV. The first transition at that point whose mean Kane energy is 1 eV or more lies 0.72 eV higher.", "The polarisations' onsets lie close together: their spread, from where one reaches 1 per μm to where all do, is 0.07 eV.", "Up to 15 eV, the mean ε₂, smoothed by 0.1 eV, has peaks of 3.0 at 8.4 eV, 1.2 at 9.5 eV and 2.1 at 11.8 eV.", "The remaining notes are on the crystal's structure and ground state.", "Its volume ends 9% smaller than in the measured structure from which it began. The calculation leaves out thermal and zero-point expansion."]}, "run_times": {"this_property": ["HSE06 single point with band energies (28 atoms, 36 k-points, bands at 9 k-points): 20 s on 16 vCPUs (Intel Xeon).", "r²SCAN+rVV10 single point with independent-particle optics (28 atoms, 72 k-points, 36-point k-mesh for the optics, 120 bands, k·p interpolation between the k-points): 40 s on 4 vCPUs (Intel Xeon).", "r²SCAN+rVV10 single point with independent-particle optics (28 atoms, 72 k-points, 1 k-point for the optics, 47 empty bands): 30 s on 4 vCPUs (Intel Xeon).", "Together these used 10 vCPU-minutes."]}}